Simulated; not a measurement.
{"material": "amorphous SiO₂/largely crystalline HfO₂ with an oxide layer of 50% C and 50% Ta", "family": "dipole layers between amorphous silica and largely crystalline hafnia", "design": {"dopant": "Ta", "codopant": "C", "share": 50}, "added_cations_1e14_per_cm2": {"C": 3.63, "Ta": 3.63}, "method": "Learned potentials made this structure. NEP89 quenched the two films, and PET-MAD relaxed them, and then, with every mass set to 25 u, melted the middle of the stack at 5000 K, held it at 3200 K for 4.5 ps, cooled it to 1400 K in 9 ps and then to 100 K, and relaxed it. r²SCAN at 500 eV (PAW, Γ point, dipole correction) then relaxed it for up to 12 steps, towards 0.12 eV/Å. Atoms tagged 0 stayed where the potentials put them, and those tagged 2 moved as one body. The undoped stacks' and crystalline oxides' values were calculated beforehand in the DFT code, with the same PAW files. A threshold shift is the vacuum step of a blank, which is the same stack with a layer of HfO₂, less this stack's. In trials with C alone, no chain of bonds joined the silica to the hafnia in 12 of 16 cells. The shift of such a cell is that of two separate faces with the oxide between them, and not of a bonded gate stack. About half of the carbon was free CO₂.", "check_against_measurements": "This method missed its check: for six elements, differences between mean shifts were 0.32 V off, where 0.25 was allowed and predicting no change gives 0.44. That supports a large change's direction, and not its size. The other quantities are unchecked.", "limits": "There is no silicon channel, gate metal or fixed charge, and the layer was put at the interface by hand. The potentials have no explicit long-range electrostatics. PET-MAD's energies favour large dipoles more than r²SCAN's do, so it probably exaggerates differences between layers. The slab's free faces can set its gap. The melt's height is fixed by an assumed volume for each oxide, which the added thickness mostly repeats.", "note": "This is one small glass. Its step scatters from glass to glass by 0.6 to 1.2 V, depending on the layer, so only the mean of many is a prediction. A state's shares are as the DFT code divides it among the atoms, and another division would give other shares.", "zero_of_the_shifts": "The blank only adds HfO₂ to HfO₂, which should shift nothing, yet its vacuum step lies 0.26 ± 0.05 V from that of the stack with no layer, for an unknown cause. So the zero of these shifts is unsure by about that much, and those from the blank were mostly more negative than the measured ones.", "threshold_shift_of_all_cells_V": {"mean": -0.28, "standard_error": 0.088, "cells": 122, "mean_from_the_stack_with_no_layer": -0.017}, "left_out_of_the_mean_because": "the gap was under 0.2 eV", "r2SCAN": {"vacuum_step_hafnia_less_silica_eV": -0.454, "slab_gap_eV": 0.041, "highest_filled_state_shares": {"Si": 0.0, "O": 0.95, "Hf": 0.05, "Ta": 0.0, "C": 0.0}, "lowest_empty_state_shares": {"Si": 0.0, "O": 0.96, "Hf": 0.03, "Ta": 0.01, "C": 0.0}, "threshold_shift_V": -0.397, "largest_force_left_eV_per_angstrom": 1.928, "dopants": {"C": {"effective_coordination_number": 1.98, "oxygen_bond_angstrom": 1.177, "share_of_its_oxygens_on_Si": 0.0, "share_of_its_oxygens_on_Hf": 0.25}, "Ta": {"effective_coordination_number": 4.71, "oxygen_bond_angstrom": 1.917, "share_of_its_oxygens_on_Si": 0.1, "share_of_its_oxygens_on_Hf": 0.85}}, "Si_O_Si_bridges": 47, "oxygens_on_one_Si": 2, "O_O_bonds": 0}, "structure_from_the_learned_potentials": {"cell_angstrom": [10.5, 10.5, 30.0], "elements": "Si O Si O O O O O O Si O O O O Si Si O Si O Si O O O O Si O Si Si O O Si O O Si Si Si O O O Si O Si O O O Si Si Si Si O O O O O O O O O O O Si Si O O Si O O Si O O O O O O O Hf Hf O O Hf O O O Hf O O Hf O Hf O O Hf O Hf O O Hf Hf O O Hf O O Hf O O O O Hf Hf Hf O O O O O Hf O Hf O O O O O O O O Hf Hf O O O Hf Hf Hf O O O O O O Hf Hf O O Ta O O O O O Ta C O C O O O O O O C O C Ta O O O O Ta", "tags": "00010100001101010001111001111001111101100101001000011001000111011110001111212111112121212121211111221211212122221112212222211211122122121222122211111111111111111111111111", "positions_angstrom": [[9.522, 5.212, 6.392], [1.116, 10.161, 7.602], [8.882, 2.516, 6.385], [1.312, 9.647, 12.216], [2.77, 6.05, 5.559], [8.288, 2.799, 12.424], [8.828, 3.955, 5.608], [6.67, 3.954, 8.958], [2.35, 8.626, 5.677], [1.227, 9.735, 6.012], [0.427, 7.212, 12.419], [9.102, 5.354, 12.42], [7.623, 1.512, 6.118], [4.57, 8.338, 9.987], [9.323, 7.994, 6.331], [3.303, 4.528, 9.127], [2.025, 3.406, 5.297], [4.542, 7.228, 8.842], [2.175, 1.933, 7.347], [3.777, 1.066, 10.724], [8.589, 1.073, 10.633], [0.792, 1.801, 9.558], [2.661, 2.08, 11.402], [5.944, 7.46, 8.023], [6.15, 8.318, 6.643], [4.0, 10.27, 11.642], [9.402, 6.876, 11.938], [10.272, 8.016, 9.405], [3.036, 0.536, 9.348], [8.635, 5.38, 7.759], [1.447, 2.0, 5.89], [7.316, 9.307, 10.43], [5.319, 1.724, 10.671], [7.202, 9.059, 12.048], [9.263, 3.9, 11.72], [1.412, 2.852, 10.673], [1.71, 0.561, 5.169], [4.198, 3.229, 9.242], [5.728, 8.468, 12.362], [3.375, 7.465, 6.127], [9.518, 6.581, 5.549], [8.53, 1.184, 12.282], [7.717, 8.217, 6.224], [4.196, 5.809, 9.536], [3.365, 7.484, 7.753], [2.111, 4.739, 6.273], [1.542, 8.132, 11.674], [8.258, 4.146, 8.734], [6.875, 0.624, 7.284], [3.033, 4.495, 7.568], [9.944, 7.774, 7.837], [7.466, 0.026, 12.735], [0.284, 3.296, 11.739], [5.924, 9.937, 6.736], [8.842, 2.826, 7.982], [9.853, 9.532, 9.762], [4.935, 7.755, 5.672], [0.576, 4.932, 6.771], [10.242, 9.147, 5.643], [1.286, 7.946, 10.048], [8.421, 10.255, 9.709], [5.674, 2.667, 9.345], [5.98, 1.523, 8.276], [9.393, 6.977, 10.302], [4.351, 8.704, 11.538], [8.937, 4.187, 10.17], [8.317, 7.955, 12.48], [1.67, 0.915, 8.5], [10.326, 1.927, 6.013], [8.086, 10.448, 8.129], [1.97, 4.245, 10.005], [3.089, 7.796, 12.042], [5.319, 0.277, 18.3], [6.624, 1.958, 16.304], [1.363, 4.664, 24.826], [1.362, 8.977, 17.672], [8.369, 6.109, 23.296], [9.147, 6.884, 15.002], [1.371, 0.91, 21.178], [10.148, 7.418, 20.557], [8.281, 3.983, 17.632], [4.844, 1.088, 21.118], [6.612, 2.274, 22.82], [10.054, 2.035, 20.687], [1.357, 2.221, 24.764], [10.341, 5.837, 19.222], [3.112, 3.516, 24.402], [1.39, 6.312, 21.225], [6.613, 3.523, 24.407], [8.07, 0.355, 18.309], [4.866, 9.915, 24.823], [3.014, 2.049, 20.6], [10.11, 7.516, 22.805], [3.035, 7.583, 20.645], [8.309, 0.976, 21.142], [6.706, 9.133, 19.904], [4.971, 2.11, 17.563], [4.917, 8.834, 18.047], [6.616, 10.243, 23.01], [8.369, 9.921, 24.821], [6.562, 0.7, 20.058], [3.116, 4.987, 23.011], [3.063, 6.22, 19.085], [6.637, 7.232, 20.53], [10.113, 10.242, 22.999], [7.73, 4.363, 14.848], [3.111, 2.266, 22.815], [1.357, 8.309, 19.579], [4.867, 0.858, 23.301], [10.116, 8.77, 24.389], [1.364, 0.855, 23.288], [10.105, 2.27, 22.809], [3.214, 8.643, 17.046], [9.021, 3.702, 20.674], [9.364, 9.077, 19.962], [8.365, 2.228, 24.772], [4.867, 6.106, 23.299], [9.948, 2.114, 18.693], [3.118, 8.769, 24.393], [6.627, 7.522, 22.814], [3.12, 7.515, 22.81], [3.118, 10.239, 23.002], [4.86, 4.667, 24.831], [4.866, 4.177, 17.651], [9.592, 1.922, 16.164], [1.366, 7.473, 24.758], [1.26, 3.291, 20.592], [1.588, 4.836, 19.435], [8.457, 4.948, 19.318], [8.376, 7.478, 24.771], [6.616, 4.994, 23.017], [6.789, 8.72, 17.153], [8.364, 0.862, 23.294], [1.366, 6.101, 23.292], [0.789, 2.155, 17.235], [4.859, 2.224, 24.776], [8.419, 6.418, 21.238], [4.872, 7.474, 24.769], [8.366, 4.672, 24.828], [10.115, 4.988, 23.007], [4.786, 6.504, 21.185], [6.622, 8.771, 24.399], [10.112, 3.518, 24.398], [1.367, 9.915, 24.813], [3.035, 0.515, 14.089], [1.004, 0.136, 13.813], [6.08, 5.988, 14.798], [0.758, 9.455, 15.063], [8.074, 7.044, 18.922], [4.399, 3.688, 13.6], [9.897, 8.557, 17.273], [4.796, 5.166, 19.19], [6.909, 5.18, 14.84], [3.262, 1.93, 18.668], [4.617, 4.219, 12.636], [3.745, 1.8, 15.799], [6.531, 5.066, 19.977], [1.6, 1.763, 15.112], [5.454, 6.974, 18.735], [9.876, 0.852, 13.12], [0.539, 5.606, 15.389], [10.089, 6.243, 15.208], [3.982, 9.027, 19.851], [2.881, 1.379, 15.032], [8.326, 8.889, 18.233], [3.671, 4.025, 20.25], [1.463, 3.944, 17.708], [6.565, 2.372, 18.933], [1.351, 0.352, 17.725], [8.131, 2.1, 17.356]]}, "structure_after_r2SCAN": {"cell_angstrom": [10.5, 10.5, 30.0], "elements": "Si O Si O O O O O O Si O O O O Si Si O Si O Si O O O O Si O Si Si O O Si O O Si Si Si O O O Si O Si O O O Si Si Si Si O O O O O O O O O O O Si Si O O Si O O Si O O O O O O O Hf Hf O O Hf O O O Hf O O Hf O Hf O O Hf O Hf O O Hf Hf O O Hf O O Hf O O O O Hf Hf Hf O O O O O Hf O Hf O O O O O O O O Hf Hf O O O Hf Hf Hf O O O O O O Hf Hf O O Ta O O O O O Ta C O C O O O O O O C O C Ta O O O O Ta", "tags": "00010100001101010001111001111001111101100101001000011001000111011110001111212111112121212121211111221211212122221112212222211211122122121222122211111111111111111111111111", "positions_angstrom": [[9.522, 5.212, 6.392], [1.116, 10.161, 7.602], [8.882, 2.516, 6.385], [1.289, 9.644, 12.174], [2.77, 6.05, 5.559], [8.215, 2.836, 12.393], [8.828, 3.955, 5.608], [6.67, 3.954, 8.958], [2.35, 8.626, 5.677], [1.227, 9.735, 6.012], [0.42, 7.212, 12.417], [9.092, 5.368, 12.443], [7.623, 1.512, 6.118], [4.551, 8.353, 9.977], [9.323, 7.994, 6.331], [3.295, 4.528, 9.127], [2.025, 3.406, 5.297], [4.542, 7.228, 8.842], [2.175, 1.933, 7.347], [3.767, 1.073, 10.737], [8.488, 1.1, 10.577], [0.774, 1.795, 9.548], [2.628, 2.074, 11.403], [5.944, 7.46, 8.023], [6.15, 8.318, 6.643], [3.999, 10.274, 11.661], [9.396, 6.879, 11.933], [10.258, 8.021, 9.406], [3.03, 0.538, 9.358], [8.635, 5.38, 7.759], [1.447, 2.0, 5.89], [7.306, 9.281, 10.418], [5.304, 1.74, 10.675], [7.183, 9.052, 12.037], [9.238, 3.92, 11.722], [1.385, 2.85, 10.662], [1.71, 0.561, 5.169], [4.195, 3.234, 9.235], [5.72, 8.425, 12.346], [3.375, 7.465, 6.127], [9.518, 6.581, 5.549], [8.405, 1.223, 12.214], [7.717, 8.217, 6.224], [4.189, 5.812, 9.532], [3.365, 7.484, 7.753], [2.111, 4.739, 6.273], [1.533, 8.119, 11.657], [8.258, 4.146, 8.734], [6.875, 0.624, 7.284], [3.033, 4.495, 7.568], [9.944, 7.774, 7.837], [7.377, 0.046, 12.696], [0.253, 3.294, 11.731], [5.924, 9.937, 6.736], [8.842, 2.826, 7.982], [9.842, 9.539, 9.781], [4.935, 7.755, 5.672], [0.576, 4.932, 6.771], [10.242, 9.147, 5.643], [1.275, 7.936, 10.036], [8.4, 10.243, 9.701], [5.669, 2.669, 9.341], [5.98, 1.523, 8.276], [9.379, 6.981, 10.301], [4.342, 8.707, 11.532], [8.936, 4.215, 10.17], [8.336, 7.986, 12.484], [1.67, 0.915, 8.5], [10.326, 1.927, 6.013], [8.086, 10.448, 8.129], [1.953, 4.234, 9.99], [3.077, 7.802, 12.036], [4.621, 0.922, 17.986], [6.181, 2.541, 16.021], [0.747, 5.209, 24.516], [0.778, 9.413, 17.303], [7.752, 6.654, 22.985], [8.039, 7.266, 15.333], [0.782, 1.452, 20.842], [9.566, 7.957, 20.312], [7.856, 4.522, 17.306], [4.232, 1.657, 20.803], [5.995, 2.818, 22.51], [9.488, 2.568, 20.392], [0.74, 2.766, 24.453], [9.678, 6.42, 18.914], [2.496, 4.061, 24.092], [0.785, 6.835, 20.906], [5.997, 4.068, 24.096], [7.444, 0.942, 18.058], [4.25, 10.46, 24.512], [2.424, 2.597, 20.337], [9.494, 8.061, 22.494], [2.402, 8.14, 20.355], [7.726, 1.539, 20.827], [6.012, 9.739, 19.575], [4.552, 2.796, 17.217], [4.288, 9.431, 17.778], [6.0, 10.788, 22.699], [7.753, 10.466, 24.51], [5.98, 1.323, 19.794], [2.5, 5.532, 22.7], [2.41, 6.757, 18.795], [6.005, 7.82, 20.25], [9.496, 10.787, 22.688], [5.953, 5.479, 14.718], [2.495, 2.811, 22.504], [0.692, 8.851, 19.282], [4.25, 1.403, 22.99], [9.5, 9.315, 24.078], [0.748, 1.4, 22.977], [9.489, 2.815, 22.498], [2.656, 9.094, 16.774], [8.448, 4.233, 20.266], [8.582, 9.533, 19.734], [7.748, 2.773, 24.462], [4.25, 6.65, 22.989], [9.49, 2.514, 18.38], [2.501, 9.313, 24.082], [6.01, 8.066, 22.503], [2.504, 8.06, 22.5], [2.502, 10.784, 22.692], [4.244, 5.212, 24.52], [4.296, 4.82, 17.31], [9.158, 2.425, 15.863], [0.749, 8.018, 24.448], [0.68, 3.854, 20.327], [0.919, 5.391, 19.15], [7.807, 5.509, 19.001], [7.76, 8.022, 24.46], [5.999, 5.539, 22.706], [6.125, 9.398, 16.836], [7.748, 1.407, 22.984], [0.749, 6.646, 22.981], [0.365, 2.591, 16.942], [4.243, 2.768, 24.466], [7.797, 6.964, 20.874], [4.255, 8.019, 24.458], [7.749, 5.216, 24.517], [9.499, 5.533, 22.696], [4.154, 7.061, 20.86], [6.005, 9.316, 24.088], [9.495, 4.062, 24.088], [0.751, 10.46, 24.503], [2.826, 0.758, 14.072], [0.876, 0.196, 13.69], [4.485, 7.196, 15.108], [0.478, 9.578, 14.978], [7.31, 7.618, 18.518], [3.245, 4.476, 13.489], [9.228, 9.25, 17.001], [4.155, 5.746, 18.891], [5.224, 6.337, 14.917], [2.72, 2.529, 18.307], [3.693, 4.802, 12.514], [3.335, 2.406, 15.506], [5.893, 5.661, 19.669], [1.232, 1.99, 14.873], [4.798, 7.572, 18.461], [9.785, 0.875, 12.977], [-0.253, 6.721, 15.859], [9.139, 7.0, 15.604], [3.335, 9.612, 19.581], [2.536, 1.747, 14.84], [7.661, 9.492, 17.949], [3.085, 4.534, 19.914], [0.92, 4.416, 17.451], [6.024, 2.99, 18.653], [0.931, 0.776, 17.423], [7.717, 2.651, 17.057]]}, "run_times": ["melt and quench of 2 cells with the learned potential PET-MAD, 64 runs (170 atoms): 2,721 to 7,234 s each on 4 vCPUs (AMD EPYC, Intel Xeon).", "r²SCAN relaxation, 125 runs (170 atoms): 143 to 1,451 s each on 16 vCPUs (AMD EPYC, Intel Xeon).", "HSE06 single point, 4 runs (170 atoms): 526 to 774 s each on 16 vCPUs (AMD EPYC, Intel Xeon)."]}